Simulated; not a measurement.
{"formula": "HfCuGa", "space_group": "P-6m2", "property": "electric field gradients and quadrupole couplings", "method": {"name": "r²SCAN", "program": "dft", "known_error": "In our tests on 74 crystals, 83 quadrupole couplings of various elements lay typically 10% from the measured ones, and within 25% four times in five, though small ones can be far off."}, "notes": ["The gradients are for atoms at rest. Vzz is the tensor's principal value of largest size. A coupling is the size of eQVzz/h, for the isotope's tabulated quadrupole moment Q (Stone, IAEA, INDC(NDS)-0833, 2021). A site's number counts its element's sites in the structure's order.", "Spin–orbit coupling is left out, which can move the gradients at and beside Hf. In our tests it moved some heavy elements' by next to nothing, and Bi's in Bi₂Se₃ by over half."], "caution": "Some of these results are doubtful; see the notes after them.", "structure": {"cell": {"a": 4.141, "c": 6.485}, "sites": [["Hf", "1a", 0, 0, 0], ["Hf", "1b", 0, 0, 0.5], ["Cu", "2h", "1/3", "2/3", 0.2056], ["Ga", "2i", "2/3", "1/3", 0.2726]], "relaxed_in": "r²SCAN", "starting_structure": "a calculated one from the Alexandria database"}, "values": {"sites": {"Hf1": {"Vzz_1e21_V_per_m2": -15.0, "asymmetry": 0.0, "isotope": "177Hf", "quadrupole_coupling_size_MHz": 1219, "highest_NQR_line_MHz": 261}, "Hf2": {"Vzz_1e21_V_per_m2": -23.7, "asymmetry": 0.0, "isotope": "177Hf", "quadrupole_coupling_size_MHz": 1933, "highest_NQR_line_MHz": 414}, "Cu": {"Vzz_1e21_V_per_m2": -0.61, "asymmetry": 0.0, "Vzz_axis": "along c (towards a neighbouring Cu)", "isotope": "63Cu", "quadrupole_coupling_size_MHz": 3.26, "highest_NQR_line_MHz": 1.63}, "Ga": {"Vzz_1e21_V_per_m2": 8.82, "asymmetry": 0.0, "isotope": "69Ga", "quadrupole_coupling_size_MHz": 36.5, "highest_NQR_line_MHz": 18.2}}}, "ground_state": {"method": "r²SCAN", "program": "dft", "energy_above_hull_meV_per_atom": 18, "magnetic_order": "none"}, "notes_on_the_results": {"notes": ["By Löwdin's projections, Cu's d orbitals hold 9.63 electrons, and dxy + dx²−y² − (dxz + dyz)/2 − dz² is −0.05, with z along the axis of Vzz. These counts move charge from anions to cations, so they compare only between sites with like neighbours, and to about 0.03 electron. A positive imbalance makes Vzz more positive, but uneven p orbitals, which aren't counted, often outweigh it.", "At Hf1, Hf2 and Ga, a coarser mesh of k-points may change the gradient by up to a quarter, or by 0.04 × 10²¹ V/m² where it is small.", "The remaining notes are on the crystal's structure and ground state.", "The crystal lies 18 meV per atom above another structure of this formula, one from Alexandria in space group P6_3mc."]}, "run_times": {"this_property": ["r²SCAN single point with electric field gradients (6 atoms, 5,200 k-points): 25 s on 16 vCPUs (Intel Xeon).", "r²SCAN single point with electric field gradients (6 atoms, 2,250 k-points): 71 s on 4 vCPUs (Intel Xeon).", "r²SCAN single point (6 atoms, 1,152 k-points): 55 s on 4 vCPUs (Intel Xeon).", "Together these used 15 vCPU-minutes."]}}